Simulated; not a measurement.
{"formula": "MgGa2Se2S2", "space_group": "R-3m", "property": "Seebeck coefficient against doping and temperature", "of": {"carriers": "electrons"}, "method": {"name": "Boltzmann equation at a constant relaxation time, on HSE06's bands with spin–orbit coupling, as our own script fitted them to its levels and r²SCAN's", "program": "The DFT code and BoltzTraP2 26.3.1", "known_error": "In our only tests with gaps over 1 eV in r²SCAN, on three oxides and TiCoSb, whose gaps reach 2.2 eV, it fell short of all 14 measured coefficients, typically by a third. Our checks add no k-points between the lines that a note describes, so a value can occasionally be off by several times what they show, above all where many bands cross near an edge, as in a supercell."}, "notes": ["Each mass is that of one parabolic band with as many electrons and the same conductivity or Seebeck coefficient.", "The values without an axis are for grains of all orientations side by side.", "While one sign of carrier conducts, the coefficient depends on how the relaxation time changes with energy, and not on its length. The second set of values has scattering in proportion to the density of states, which in doped crystals missed measurements by more, nearly always falling short, and sometimes had the wrong sign.", "Doping only moves the Fermi level in the static crystal's bands, which is crude at 10²¹ per cm³. Phonon drag and polarons are left out, and whether the crystal can be so doped or so heated isn't calculated.", "The remaining notes are on the crystal's structure and ground state.", "The gap in r²SCAN+rVV10 is typically 20 to 30% too narrow, by our tests."], "caution": "Some of these results are doubtful; see the notes after them.", "structure": {"cell": {"a": 3.806, "c": 37.604}, "sites": [["Mg", "3a", 0, 0, 0], ["Ga", "6c", 0, 0, 0.2401], ["Se", "6c", 0, 0, 0.1227], ["S", "6c", 0, 0, 0.2982]], "relaxed_in": "r²SCAN+rVV10", "starting_structure": "a calculated one, made by putting other elements into a structure from the Materials Project or the Crystallography Open Database and relaxing it with the learned potential PET-OMat"}, "values": {"net_doping_per_cm3": [1e+18, 1e+19, 1e+20, 1e+21], "seebeck_coefficient_microvolt_per_K": {"300 K": [-277, -110, -32, null], "600 K": [-370, -185, -74, null], "900 K": [-436, -248, -126, null]}, "seebeck_coefficient_with_scattering_by_density_of_states_microvolt_per_K": {"300 K": [-230, -73, -9, null], "600 K": [-314, -133, -13, null], "900 K": [-366, -176, -28, null]}, "seebeck_coefficient_by_axis_microvolt_per_K": {"a": {"300 K": [-278, -111, -35, null], "600 K": [-372, -188, -78, null], "900 K": [-440, -252, -129, null]}, "c": {"300 K": [-274, -106, -11, null], "600 K": [-359, -172, -49, null], "900 K": [-415, -225, -100, null]}}, "conductivity_over_relaxation_time_1e18_per_ohm_m_s": {"300 K": [0.16, 1.5, 12, null], "600 K": [0.15, 1.4, 11, null], "900 K": [0.14, 1.3, 11, null]}, "conductivity_over_relaxation_time_by_axis_1e18_per_ohm_m_s": {"a": {"300 K": [0.19, 1.9, 15, null], "600 K": [0.18, 1.8, 15, null], "900 K": [0.17, 1.7, 14, null]}, "c": {"300 K": [0.086, 0.79, 4.3, null], "600 K": [0.076, 0.72, 4.2, null], "900 K": [0.066, 0.62, 3.9, null]}}, "fermi_level_above_the_conduction_band_bottom_eV": {"300 K": [-0.01, 0.08, 0.35, null], "600 K": [-0.09, 0.05, 0.33, null], "900 K": [-0.19, 0.0, 0.3, null]}, "conductivity_mass_in_electron_masses": {"300 K": [0.18, 0.19, 0.24, null], "600 K": [0.19, 0.2, 0.25, null], "900 K": [0.21, 0.21, 0.26, null]}, "seebeck_mass_in_electron_masses": {"300 K": [0.18, 0.19, 0.23, null], "600 K": [0.19, 0.2, 0.28, null], "900 K": [0.21, 0.22, 0.34, null]}, "highest_power_factor_over_relaxation_time_1e10_W_per_m_K2_s": {"300 K": 4.1, "600 K": 18, "900 K": 39}, "doping_at_that_power_factor_per_cm3": {"300 K": 2e+20, "600 K": 3e+20, "900 K": 4e+20}, "seebeck_coefficient_at_that_power_factor_microvolt_per_K": {"300 K": -44, "600 K": -84, "900 K": -116}, "with_a_coefficient_of_at_least_100_microvolt_per_K": {"highest_power_factor_over_relaxation_time_1e10_W_per_m_K2_s": {"300 K": 1.9, "600 K": 5.3}, "doping_at_that_power_factor_per_cm3": {"300 K": 7e+18, "600 K": 3e+19}, "seebeck_coefficient_at_that_power_factor_microvolt_per_K": {"300 K": -129, "600 K": -116}}, "gap_of_these_bands_eV": 2.33}, "ground_state": {"method": "r²SCAN+rVV10", "program": "dft", "energy_above_hull_meV_per_atom": 0, "magnetic_order": "none"}, "notes_on_the_results": {"notes": ["The bands are r²SCAN's, corrected by a fit to HSE06's own levels at 38 k-points. Near the edges the fit misses a point that is left out of it by about 1 meV, on average.", "The bands have a gap of 2.33 eV, against a gap of 1.81 eV in r²SCAN with spin–orbit coupling.", "The sums count the calculated bands' states within 1.2 eV of the band edges, with BoltzTraP2's limit on the Fermi function's argument (fd._FD_XMAX) set to 60. For the second set, our script finds the mean squared velocity at each energy in bins of 0.005 meV, on up to eight randomly shifted k-meshes.", "BoltzTraP2 interpolated the bands from 1,212 k-points that symmetry leaves distinct, and misses further points near the edges by about 1 meV. The crystal's lattice planes lie up to 12.5 Å apart, so each k-point near a band edge was put on a line of 16 across the zone, at right angles to those planes. As a check, the sums were repeated with lines of half as many, and with a Fourier series that is smoother from one line to the next, each time with other random shifts. That changes the given tables of Seebeck coefficients and conductivities by 1% or less, with a coefficient's size taken as at least 86 μV/K and at most 500.", "A null Seebeck coefficient at one doping is where the Fermi level would lie over 0.5 eV beyond the gap, which wasn't calculated.", "The highest power factor is sought among the dopings of 10¹⁷ to 10²¹ per cm³ that give the coefficient the carriers' own sign, and leave the Fermi level within 0.5 eV of the gap. At 300, 600 and 900 K it is still rising at one of those limits. At 300 and 600 K its coefficient is under 100 μV/K in size, so the carriers' own conduction of heat would leave a poor thermoelectric."]}, "run_times": {"this_property": ["r²SCAN single point, 2 runs (7 atoms): 6 s (100 k-points) and 8 s (256 k-points) on 4 vCPUs (AMD EPYC).", "r²SCAN single point with band energies, 2 runs (7 atoms, 100 k-points): 6 s (bands at 3 k-points) and 10 s (bands at 59 k-points) on 4 vCPUs (AMD EPYC).", "r²SCAN+SOC single point with band energies, 4 runs (7 atoms, 100 k-points): from 7 s (bands at 18 k-points) to 20 s (bands at 97 k-points) on 16 vCPUs (AMD EPYC), summing to 43 s.", "r²SCAN+SOC single point with band energies (7 atoms, 100 k-points, bands at 8 k-points): 14 s on 4 vCPUs (AMD EPYC).", "Gaussian-process model of a hybrid's correction to the bands, 3 runs: 1 s each on 4 vCPUs (Intel Xeon), summing to 3 s.", "HSE06+SOC single point with band energies, 2 runs (7 atoms, 49 k-points, light settings): 77 s (bands at 18 k-points) and 78 s (bands at 12 k-points) on 16 vCPUs (AMD EPYC).", "r²SCAN+SOC single point with band energies, 7 runs (7 atoms, 100 k-points): from 17 s to 2.1 min (both of those: bands at 151 k-points) on 16 vCPUs (Intel Xeon), summing to 5.0 min.", "BoltzTraP2, band interpolation and Boltzmann transport, 3 runs (7 atoms, 9 bands): from 44 s (616 irreducible k-points) to 65 s (1,212 irreducible k-points) on 4 vCPUs (AMD EPYC), summing to 2.6 min.", "Together these used 2.5 vCPU-hours."]}}